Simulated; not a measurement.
{"formula": "Mn3Rh4Ga", "space_group": "I4/mmm", "property": "plasma frequency and Fermi velocity", "method": {"name": "r²SCAN", "program": "The DFT code and BoltzTraP2 26.3.1", "known_error": "In our tests on 28 metals, its plasma frequencies missed the measured ones by 13% in the median and were mostly too high, most of all in the magnets Fe and FeSn, at 1.7 and 2.6 times the measured."}, "notes": ["BoltzTraP2 interpolated the bands from 6697 irreducible k-points. The sums over the Fermi surface are at 300 K, without spin–orbit coupling, averaged over magnetic domains. The plasma frequency is Drude's, unscreened. All electrons are taken to have one mean free path λ, which isn't calculated. Correlations that make electrons heavier are left out.", "These are the figures of the magnetic order that is given, and can change much with that order.", "The remaining notes are on the crystal's structure and ground state.", "r²SCAN can give a metal moments that are too large, or that the real one lacks, and can choose the wrong order.", "r²SCAN's large moments on Mn made several metals' volumes over 5% too large in our tests."], "caution": "The crystal's structure or ground state is in some doubt; see the notes after the results.", "structure": {"cell": {"a": 4.243, "c": 12.3}, "sites": [["Mn", "2a", 0, 0, 0], ["Mn", "4e", 0, 0, 0.2501], ["Rh", "8g", 0, 0.5, 0.1226], ["Ga", "2b", 0, 0, 0.5]], "relaxed_in": "r²SCAN", "starting_structure": "a calculated one from the Alexandria database"}, "values": {"plasma_frequency_eV": 3.39, "rms_fermi_velocity_1e5_m_per_s": 3.08, "resistivity_times_mean_free_path_1e-16_ohm_m2": 14.7, "lowest_plasma_frequency_eV": 3.21, "highest_plasma_frequency_eV": 3.48, "resistivity_times_mean_free_path_along_best_axis_1e-16_ohm_m2": 13.9, "resistivity_times_mean_free_path_along_worst_axis_1e-16_ohm_m2": 16.4}, "ground_state": {"method": "r²SCAN", "program": "dft", "energy_above_hull_meV_per_atom": 2, "magnetic_order": "antiferromagnetic"}, "notes_on_the_results": {"notes": ["The plasma frequency is 3.48 eV in the ab plane and 3.21 along c, with a root mean square of 3.39. On their own k-mesh, these sums have 0.64 states per eV and atom at the Fermi level.", "The resistivity times λ is 13.9 × 10⁻¹⁶ Ω m² in the ab plane and 16.4 along c, with a harmonic mean of 14.7.", "The remaining notes are on the crystal's structure and ground state.", "In its magnetic order, a distortion strains the crystal by up to 0.4%, which is averaged out in the structure that is given."]}, "run_times": {"this_property": ["r²SCAN single point with band energies, 34 runs (16 atoms, 400 k-points, spin-polarised): from 55 s (bands at 111 k-points) to 2.3 min (bands at 320 k-points) on 16 vCPUs (AMD EPYC), summing to 46 min.", "BoltzTraP2, band interpolation and Boltzmann transport, 4 runs (16 atoms, 18 bands): from 7 s (111 irreducible k-points) to 31 s (2,018 irreducible k-points) on 4 vCPUs (AMD EPYC), summing to 56 s.", "BoltzTraP2, band interpolation and Boltzmann transport (16 atoms, 18 bands, 6,697 irreducible k-points): 1.9 min on 32 vCPUs (AMD EPYC).", "Together these used 13 vCPU-hours."]}}